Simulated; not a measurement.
{"formula": "MgTe2O5", "space_group": "Pbcn", "property": "Raman spectrum", "method": {"name": "harmonic modes at Γ, from force constants, Born charges and Raman tensors by perturbation theory in r²SCAN, with Placzek's formula for a powder's areas at 532 nm and 300 K, off resonance", "program": "The DFT code, with our own scripts for the modes, their symmetries and their areas", "known_error": "In our tests on 40 insulators, half of 110 measured Raman lines were met within 1.4%, and nine in ten within 7%; the line of largest area was the one that is measured strongest in 8 of 10 crystals (whose spectra we took from memory), and no efficiency was set against a measured one."}, "notes": ["Strongest means of largest area. Widths aren't calculated, and a narrow line may stand taller.", "Only a few kinds of bond are examined in naming a mode's motion, so it may also stretch others.", "The values leave out spin–orbit coupling.", "The remaining notes are on the crystal's structure and ground state.", "The gap in r²SCAN is typically 20 to 30% too narrow, by our tests."], "caution": "Some of these results are doubtful; see the notes after them.", "values": {"lines_allowed_by_symmetry": 48, "strongest_line_cm-1": 136, "strongest_line_percent_of_area": 15, "strongest_line_efficiency_1e-9_per_cm_per_sr": 570, "total_efficiency_1e-9_per_cm_per_sr": 3900, "lines": [{"frequency_cm-1": 41, "symmetry": "B1g", "area_percent_of_strongest": null, "kinetic_energy_and_motion": "Te 79%, O 19%; shifts Te₂O₅ groups"}, {"frequency_cm-1": 71, "symmetry": "B3g", "area_percent_of_strongest": 34, "kinetic_energy_and_motion": "Te 84%; shifts Te₂O₅ groups"}, {"frequency_cm-1": 83, "symmetry": "B3g", "area_percent_of_strongest": 1, "kinetic_energy_and_motion": "Te 79%, O 18%; shifts Te₂O₅ groups"}, {"frequency_cm-1": 99, "symmetry": "Ag", "area_percent_of_strongest": 25, "kinetic_energy_and_motion": "O 54%, Te 43%"}, {"frequency_cm-1": 116, "symmetry": "B2g", "area_percent_of_strongest": 6, "kinetic_energy_and_motion": "Te 78%, O 21%; shifts Te₂O₅ groups"}, {"frequency_cm-1": 116, "symmetry": "B1g", "area_percent_of_strongest": "<1", "kinetic_energy_and_motion": "Te 54%, O 43%; shifts Te₂O₅ groups"}, {"frequency_cm-1": 119, "symmetry": "B3g", "area_percent_of_strongest": 8, "kinetic_energy_and_motion": "Te 68%, O 29%; turns Te₂O₅ groups"}, {"frequency_cm-1": 121, "symmetry": "B1g", "area_percent_of_strongest": "<1", "kinetic_energy_and_motion": "O 58%, Te 42%; bends Te₂O₅ groups"}, {"frequency_cm-1": 134, "symmetry": "Ag", "area_percent_of_strongest": 28, "kinetic_energy_and_motion": "Te 74%, O 26%; turns Te₂O₅ groups"}, {"frequency_cm-1": 136, "symmetry": "B3g", "area_percent_of_strongest": 100, "kinetic_energy_and_motion": "O 86%"}, {"frequency_cm-1": 138, "symmetry": "B2g", "area_percent_of_strongest": 1, "kinetic_energy_and_motion": "Te 67%, O 29%; turns Te₂O₅ groups"}, {"frequency_cm-1": 144, "symmetry": "B1g", "area_percent_of_strongest": "<1", "kinetic_energy_and_motion": "Te 58%, O 38%; turns Te₂O₅ groups"}, {"frequency_cm-1": 158, "symmetry": "Ag", "area_percent_of_strongest": 1, "kinetic_energy_and_motion": "Te 78%, O 19%; bends Te₂O₅ groups"}, {"frequency_cm-1": 165, "symmetry": "B2g", "area_percent_of_strongest": 4, "kinetic_energy_and_motion": "Te 75%, O 24%; bends Te₂O₅ groups"}, {"frequency_cm-1": 187, "symmetry": "B3g", "area_percent_of_strongest": "<1", "kinetic_energy_and_motion": "O 88%"}, {"frequency_cm-1": 200, "symmetry": "B1g", "area_percent_of_strongest": 2, "kinetic_energy_and_motion": "O 77%, Te 23%; turns Te₂O₅ groups"}, {"frequency_cm-1": 221, "symmetry": "Ag", "area_percent_of_strongest": 57, "kinetic_energy_and_motion": "O 51%, Te 49%; bends Te₂O₅ groups"}, {"frequency_cm-1": 224, "symmetry": "B2g", "area_percent_of_strongest": "<1", "kinetic_energy_and_motion": "O 93%; bends Te₂O₅ groups"}, {"frequency_cm-1": 237, "symmetry": "B1g", "area_percent_of_strongest": 3, "kinetic_energy_and_motion": "O 77%, Mg 19%; bends Te₂O₅ groups"}, {"frequency_cm-1": 251, "symmetry": "B2g", "area_percent_of_strongest": 2, "kinetic_energy_and_motion": "O 55%, Mg 29%, Te 15%; bends Te₂O₅ groups"}, {"frequency_cm-1": 252, "symmetry": "B3g", "area_percent_of_strongest": 3, "kinetic_energy_and_motion": "O 71%, Mg 23%; bends Te₂O₅ groups"}, {"frequency_cm-1": 259, "symmetry": "B3g", "area_percent_of_strongest": 7, "kinetic_energy_and_motion": "O 53%, Mg 40%"}, {"frequency_cm-1": 267, "symmetry": "Ag", "area_percent_of_strongest": 31, "kinetic_energy_and_motion": "O 78%, Te 19%; bends Te₂O₅ groups"}, {"frequency_cm-1": 287, "symmetry": "Ag", "area_percent_of_strongest": 7, "kinetic_energy_and_motion": "Mg 87%; stretches Mg–O"}, {"frequency_cm-1": 291, "symmetry": "B1g", "area_percent_of_strongest": "<1", "kinetic_energy_and_motion": "Mg 64%, O 31%"}, {"frequency_cm-1": 311, "symmetry": "B2g", "area_percent_of_strongest": "<1", "kinetic_energy_and_motion": "Mg 61%, O 20%, Te 19%; stretches Mg–O"}, {"frequency_cm-1": 329, "symmetry": "B1g", "area_percent_of_strongest": 6, "kinetic_energy_and_motion": "O 68%, Mg 27%; bends Te₂O₅ groups"}, {"frequency_cm-1": 331, "symmetry": "Ag", "area_percent_of_strongest": 29, "kinetic_energy_and_motion": "O 99%; bends Te₂O₅ groups"}, {"frequency_cm-1": 345, "symmetry": "B3g", "area_percent_of_strongest": 17, "kinetic_energy_and_motion": "O 52%, Mg 38%; stretches Mg–O"}, {"frequency_cm-1": 367, "symmetry": "B3g", "area_percent_of_strongest": "<1", "kinetic_energy_and_motion": "Mg 77%, O 21%; stretches Mg–O"}, {"frequency_cm-1": 368, "symmetry": "B1g", "area_percent_of_strongest": "<1", "kinetic_energy_and_motion": "Mg 65%, O 31%"}, {"frequency_cm-1": 380, "symmetry": "B2g", "area_percent_of_strongest": 3, "kinetic_energy_and_motion": "O 94%; bends Te₂O₅ groups"}, {"frequency_cm-1": 401, "symmetry": "Ag", "area_percent_of_strongest": 15, "kinetic_energy_and_motion": "O 92%; bends Te₂O₅ groups"}, {"frequency_cm-1": 411, "symmetry": "B2g", "area_percent_of_strongest": 4, "kinetic_energy_and_motion": "O 95%; bends Te₂O₅ groups"}, {"frequency_cm-1": 413, "symmetry": "B1g", "area_percent_of_strongest": 1, "kinetic_energy_and_motion": "O 81%; bends Te₂O₅ groups"}, {"frequency_cm-1": 417, "symmetry": "B3g", "area_percent_of_strongest": "<1", "kinetic_energy_and_motion": "O 86%; bends Te₂O₅ groups"}, {"frequency_cm-1": 430, "symmetry": "Ag", "area_percent_of_strongest": 99, "kinetic_energy_and_motion": "O 91%; stretches Te–O symmetrically"}, {"frequency_cm-1": 444, "symmetry": "B2g", "area_percent_of_strongest": 1, "kinetic_energy_and_motion": "O 87%; stretches Te–O symmetrically"}, {"frequency_cm-1": 519, "symmetry": "B3g", "area_percent_of_strongest": 6, "kinetic_energy_and_motion": "O 96%; stretches Te–O antisymmetrically"}, {"frequency_cm-1": 576, "symmetry": "B1g", "area_percent_of_strongest": "<1", "kinetic_energy_and_motion": "O 94%; stretches Te–O antisymmetrically"}, {"frequency_cm-1": 677, "symmetry": "B1g", "area_percent_of_strongest": 6, "kinetic_energy_and_motion": "O 91%; stretches Te–O"}, {"frequency_cm-1": 677, "symmetry": "Ag", "area_percent_of_strongest": 85, "kinetic_energy_and_motion": "O 90%; stretches Te–O"}, {"frequency_cm-1": 711, "symmetry": "B3g", "area_percent_of_strongest": 12, "kinetic_energy_and_motion": "O 91%; stretches Te–O antisymmetrically"}, {"frequency_cm-1": 780, "symmetry": "B1g", "area_percent_of_strongest": 3, "kinetic_energy_and_motion": "O 93%; stretches Te–O"}, {"frequency_cm-1": 786, "symmetry": "B3g", "area_percent_of_strongest": 3, "kinetic_energy_and_motion": "O 94%; stretches Te–O symmetrically"}, {"frequency_cm-1": 788, "symmetry": "B2g", "area_percent_of_strongest": 3, "kinetic_energy_and_motion": "O 90%; stretches Te–O"}, {"frequency_cm-1": 805, "symmetry": "Ag", "area_percent_of_strongest": 65, "kinetic_energy_and_motion": "O 93%; stretches Te–O"}, {"frequency_cm-1": 816, "symmetry": "B2g", "area_percent_of_strongest": "<1", "kinetic_energy_and_motion": "O 92%; stretches Te–O"}], "optical_modes_by_where_symmetry_allows_them": {"Raman": "11Ag + 13B1g + 11B2g + 13B3g", "infrared": "12B1u + 10B2u + 12B3u", "neither Raman nor infrared": "11Au"}, "mean_electronic_permittivity": 4.15}, "structure": {"cell": {"a": 7.291, "b": 10.697, "c": 5.988}, "sites": [["Mg", "4c", 0, 0.0574, 0.25], ["Te", "8d", 0.1347, 0.3455, 0.009], ["O", "4c", 0, 0.4372, 0.25], ["O", "8d", 0.1485, 0.066, 0.5504], ["O", "8d", 0.1897, 0.2051, 0.1832]], "relaxed_in": "r²SCAN", "starting_structure": "a measured one from the Crystallography Open Database"}, "ground_state": {"method": "r²SCAN", "program": "dft", "energy_above_hull_meV_per_atom": 10, "magnetic_order": "none"}, "notes_on_the_results": {"notes": ["Its lines under 50 cm⁻¹ aren't counted among the strongest, in the shares or in the efficiencies. They lie close to the laser's own line, and their areas go nearly as the inverse square of an unsure frequency. As calculated, and in percent of the strongest line above 50 cm⁻¹, the area is 11 at 41 cm⁻¹.", "The line at 430 cm⁻¹ is 99% as strong as the strongest, so a small error could make them change places.", "In the vibration at 136 cm⁻¹, with the largest move of an atom taken as 0.1 Å, the first-order changes of length include −0.02 to +0.02 Å for Te–O (1.86 to 2.00 Å long, and changing most at 2.00) and −0.03 to +0.03 Å for Mg–O (2.08 to 2.14 Å long, and changing most at 2.14).", "For the three strongest lines above 50 cm⁻¹, the sites with at least 15% of the kinetic energy are: O1 (41%) and O3 (40%) in the B3g line at 136 cm⁻¹; O1 (71%) in the Ag line at 430 cm⁻¹; O3 (86%) in the Ag line at 677 cm⁻¹. An element's sites are numbered in the structure's order.", "With a least direct gap of only 2.74 eV in r²SCAN, the Raman strengths are rough, and in our test a gap of 1.2 eV gave ZnO the wrong strongest line. They grow fast as a gap narrows, so any error in the gap shows in them, and a laser of 2.33 eV that is near the real gap, or above it, gives other strengths, by resonance.", "A separate calculation of its harmonic spectrum, by frozen waves, found no imaginary mode at its own wavevectors."]}, "run_times": {"this_property": ["r²SCAN DFPT Γ-point phonons, permittivity and Born charges with their ground state (32 atoms, 36 k-points, further k-points of its own for the field's response): 3.0 min on 16 vCPUs (Intel Xeon).", "r²SCAN DFPT Raman tensors and χ⁽²⁾ with their ground state (32 atoms, 48 k-points, further k-points of its own for the field's response): 3.4 min on 16 vCPUs (AMD EPYC).", "Together these used 1.7 vCPU-hours."]}}